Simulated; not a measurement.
{"formula": "TmAgP2Se6", "space_group": "P-31c", "property": "orbital make-up of the electronic states", "method": {"name": "r²SCAN+rVV10, with Löwdin's projections of the states", "program": "our DFT code", "known_error": "In our tests on 61 crystals, our DFT code and VASP agreed within 0.05 eV on a centre and 1 point on a share nine times in ten, but another choice of orbitals often changes a share by 10 to 60% of itself, and typically moves a centre by 0.1 eV, or by 0.3 for an early metal's d and 0.7 for a metal's p."}, "notes": ["Our DFT code projects the states on free atoms' orbitals, made orthogonal by Löwdin's method, and our own script averages over energy, so counts and shares are approximate.", "A shell's centre is the mean energy of the middle 80% of its filled states, over all its element's atoms, and its marks are the means around their 10% and 90% points. Its count includes its share of the bonds, so a formally empty shell has one too.", "Energies are from the valence-band top, and states are counted down to −12 eV, or −17 for Tm 5d, P 3p and Se 4p. A shell may have gaps between its marks, so its centre is a mean and needn't be a level. Weight in a distant band can pull a mark far out, and the centre too.", "The shares of the highest filled and the lowest empty state are means over any states that are degenerate with them. Those within 0.3 eV can differ, since a flatter band nearby can outweigh that state.", "The rest of the states lies in shells that aren't named, such as most elements' outer s, or in no orbital, as between the atoms. Most metals' empty p shells aren't projected on, so their neighbours' counts and shares take in part of that weight.", "The d shell of Tm is wide enough to take in part of the neighbours' states, so its weight in the filled states can be too high.", "These states are calculated without spin–orbit coupling, which would split Se 4p.", "The remaining notes are on the crystal's structure and ground state.", "Tm is calculated as trivalent, with its 4f electrons held in the core, so their moment and levels are left out. Its PAW file is pslibrary's, regenerated with an added f projector that was set by agreement with VASP.", "Tm's empty 4f level may really lie below the conduction band, and narrow the gap.", "r²SCAN+rVV10 puts Cu's and Ag's filled d levels too high, so such a compound's gap is typically 0.6 to 1.1 eV too narrow, and can close."], "values": {"filled_shells": {"Ag 4d": {"electrons_per_atom": 9.9, "centre_eV": -3.02, "lower_mark_eV": -3.6, "upper_mark_eV": -1.4}, "Tm 5d": {"electrons_per_atom": 1.8, "centre_eV": null, "lower_mark_eV": null, "upper_mark_eV": -1.0}, "P 3p": {"electrons_per_atom": 3.0, "centre_eV": null, "lower_mark_eV": null, "upper_mark_eV": -2.9}, "Se 4p": {"electrons_per_atom": 4.5, "centre_eV": -2.56, "lower_mark_eV": -5.8, "upper_mark_eV": -0.6}}, "shares_within_0.3_eV_of_the_valence_band_top_percent": {"Se 4p": 74, "Ag 4d": 18, "Tm 5d": 2, "P 3p": 2, "the rest": 4}, "shares_within_0.3_eV_of_the_conduction_band_bottom_percent": {"Tm 5d": 34, "Se 4p": 32, "P 3p": 13, "Ag 4d": 2, "the rest": 20}, "shares_of_the_highest_filled_state_percent": {"Se 4p": 77, "Ag 4d": 17, "Tm 5d": 1, "P 3p": 1, "the rest": 3}, "shares_of_the_lowest_empty_state_percent": {"Tm 5d": 33, "Se 4p": 32, "P 3p": 13, "Ag 4d": 3, "the rest": 20}}, "structure": {"cell": {"a": 6.555, "c": 13.473}, "sites": [["Ag", "2c", "1/3", "2/3", 0.25], ["Tm", "2a", 0, 0, 0.25], ["P", "4f", "1/3", "2/3", 0.6663], ["Se", "12i", 0.02, 0.3423, 0.6177]], "relaxed_in": "r²SCAN+rVV10", "starting_structure": "a calculated one from the Materials Project"}, "ground_state": {"method": "r²SCAN+rVV10", "program": "our DFT code", "energy_above_hull_meV_per_atom": 0, "magnetic_order_without_4f_moments": "none"}, "notes_on_the_results": {"notes": ["Part of Tm 5d lies far down, among the s bands, which pull its lower mark down to −12.2 eV, and can pull its centre too, which comes out at −3.53 eV, so neither is given as a value.", "Part of P 3p lies far down, among the s bands, which pull its lower mark down to −13.2 eV, and can pull its centre too, which comes out at −6.64 eV, so neither is given as a value."]}, "run_times": {"this_property": ["Our DFT code, r²SCAN+rVV10 single point with density of states (20 atoms, 75 k-points, 500-point k-mesh for the density of states): 60 s on 16 vCPUs (AMD EPYC)."]}}